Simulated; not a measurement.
{"reaction": "HfCp(OiPr)3 → HfCp(OiPr)2 + OiPr", "what": "Loss of OiPr from (cyclopentadienyl)triisopropoxohafnium as a radical, in the gas", "ligands": {"Cp": "cyclopentadienyl", "OiPr": "isopropoxo"}, "about": "Each species is calculated as one uncharged molecule in vacuum, in its lowest form found, whatever its form in a real solid, liquid or vapour. Molecules are chosen to fill series, and some have never been made.", "series": ["Loss of OiPr from MCp(OiPr)3 as a radical, in the gas", "Loss of X from HfCpX3 as a radical, in the gas", "Loss of OiPr from Hf(OiPr)3Z as a radical, in the gas", "Loss of OiPr from Hf(OiPr)ₙCp₄₋ₙ as a radical, in the gas"], "method": {"program": "The DFT code, in Gaussian basis sets, with all electrons and scalar relativity (X2C).", "structures": "Shapes, conformers and spins were searched with the learned potential OrbMol-v2. The lowest few of each spin were then relaxed in PBE0-D3(BJ), which also gave the harmonic vibrations. That used x2c-TZVPPall on C and H, and the energies' basis on other atoms.", "energies": "Single points on those structures, each with a search for lower electronic states, in x2c-TZVPPall (quadruple zeta from K on) with added diffuse functions, and with no counterpoise correction. Open shells are unrestricted, and so is a singlet where that lowers it. Each species has the spin that is lowest in ωB97M-V, which is the main method. ωB97M(2) is a double hybrid. Its second-order term can fail badly for a partly filled d shell, above all in the first row.", "thermal_terms": "An ideal gas at 1 bar, of rigid rotors with PBE0-D3(BJ)'s unscaled harmonic vibrations. The entropy of modes under about 100 cm⁻¹ is damped by Grimme's formula. Only one conformer counts, so entropies and free energies of floppy molecules are rough. All the methods share these terms, and the spin–orbit shift.", "charges_and_bond_orders": "Intrinsic charges and spin populations come from the DFT code's own form of intrinsic atomic orbitals, and bond orders are Wiberg–Mayer indices in similar orbitals.", "spin_orbit_coupling": "Its shift is that of self-consistent two-component PBE0, in a triple-zeta basis with spin–orbit core potentials on heavy atoms. A light degenerate radical has its first-order lowering instead, and a free F, Cl or Br atom has its hydride's shift plus that lowering (an atom's from the DFT code's built-in PBE atom)."}, "check_against_measurements": "This reaction counts as unchecked, as the check had too few cases like it. On 30 measured transition metals' bond enthalpies (nearly all to F, Cl or methyl, and none of them to Zr or Hf), ωB97M-V is off by a mean of 18 kJ/mol (4.8%), and passes the marks that were set beforehand.", "check_of_the_search": "Of 139 random reactions that were searched again, with 2.5 times the effort and other random starts, 0 of 263 species and 2 of 32 saddles came out over 4 kJ/mol lower. The largest fall in a barrier was 41 kJ/mol (13%). The reaction enthalpies moved by a mean of 0.1 kJ/mol (0.04%). That leaves out 1 whose repeat hadn't ended.", "products_less_reactants": {"enthalpy_at_298_K_kJ_per_mol": {"ωB97M-V": 475.4, "PBE0-D3(BJ)": 454.7, "r²SCAN-D4": 453.1, "ωB97M(2)": 479.4}, "agreement": "The 4 values agree on its sign. They span 26 kJ/mol, or 6% of ωB97M-V's.", "its_parts_kJ_per_mol": {"ωB97M-V electronic energy": 484.9, "spin–orbit shift": 0.0, "PBE0-D3(BJ) zero-point energy": -9.0, "heating to 298 K": -0.5}, "PBE0-D3(BJ)_entropy_at_298_K_J_per_mol_K": 201, "ωB97M-V_Gibbs_energy_at_1_bar_kJ_per_mol": {"298 K": 415, "500 K": 372, "700 K": 329}, "D3(BJ)_dispersion's_part_of_PBE0's_value_kJ_per_mol": 20.5}, "the_broken_bond_in_PBE0-D3(BJ)": {"ligand": "OiPr", "distances_Å": {"Hf–O": 1.927}, "bond_order": 0.98, "relaxed_force_constant_N_per_m": 338, "ligand's_intrinsic_charge_e": -0.36, "ligand's_Bader_charge_e": -0.67, "electronic_energy_to_part_the_unrelaxed_fragments_kJ_per_mol": 503, "their_relaxation_afterwards_kJ_per_mol": {"the rest": -34, "the ligand": -5}}, "ceilings_on_the_rate": {"method": "A rough ceiling, as no path was searched: the equilibrium constant, times the rate at which the two products would rejoin if every collision of hard spheres 5 Å across did so, and at most kT/h. A barrier to rejoining, a change of spin or the need to line up makes the real rate lower, perhaps by powers of ten. It's the forward rate alone, in the high-pressure limit, so a small molecule at a reactor's pressure can be far slower, and a surface far faster. The rates aren't checked against measurements, and an error of 10 kJ/mol changes one 8-fold at 300 °C. The methods share their entropies, whose error can be tenfold too, and isn't in the spread.", "200 °C": {"log10_of_the_rate_per_s": {"ωB97M-V": -32.0, "PBE0-D3(BJ)": -29.7, "r²SCAN-D4": -29.5, "ωB97M(2)": -32.4}, "spread_across_methods_in_powers_of_ten": 2.9, "in_ωB97M-V": {"set_by": "the products' parting", "ΔH_kJ_per_mol": 474, "log10_of_the_prefactor_of_exp(−ΔH/RT)_per_s": 20.3}}, "300 °C": {"log10_of_the_rate_per_s": {"ωB97M-V": -22.8, "PBE0-D3(BJ)": -20.9, "r²SCAN-D4": -20.8, "ωB97M(2)": -23.1}, "spread_across_methods_in_powers_of_ten": 2.4, "in_ωB97M-V": {"set_by": "the products' parting", "ΔH_kJ_per_mol": 472, "log10_of_the_prefactor_of_exp(−ΔH/RT)_per_s": 20.3}}, "400 °C": {"log10_of_the_rate_per_s": {"ωB97M-V": -16.3, "PBE0-D3(BJ)": -14.7, "r²SCAN-D4": -14.6, "ωB97M(2)": -16.6}, "spread_across_methods_in_powers_of_ten": 2.0, "in_ωB97M-V": {"set_by": "the products' parting", "ΔH_kJ_per_mol": 471, "log10_of_the_prefactor_of_exp(−ΔH/RT)_per_s": 20.2}}}, "species": [{"species": "HfCp(OiPr)3", "name": "(cyclopentadienyl)triisopropoxohafnium", "formula": "C14H26HfO3", "spin": "singlet", "starts_relaxed": {"by the learned potential": 48, "by DFT, until clearly higher": 2}, "in_PBE0-D3(BJ)": {"bonds_to_the_centre": [{"ligand": "Cp", "count": 1, "binds": "by 5 of its 5 possible donor atoms", "distances_Å": {"Hf–C": [2.51, 2.521, 2.523, 2.524, 2.525]}, "sum_of_those_bonds'_orders": 1.04, "ligand's_intrinsic_charge_e": -0.39}, {"ligand": "OiPr", "count": 3, "distances_Å": {"Hf–O": 1.927}, "bond_order": 0.98, "relaxed_force_constant_N_per_m": 338, "ligand's_intrinsic_charge_e": -0.36}], "angles_degrees": {"Cp–Hf–O": [112, 114], "O–Hf–O": [105]}, "centre's_charge_e": {"intrinsic": 1.48, "Bader": 2.55}, "dipole_moment_D": 1.22, "highest_filled_level_eV": -6.91, "orbital_gap_eV": 6.65, "zero_point_energy_kJ_per_mol": 990.9, "entropy_at_298_K_J_per_mol_K": 682, "strongest_harmonic_infrared_bands_[cm⁻¹,km/mol]": [[818, 204], [1048, 377], [1205, 1015], [2962, 165], [3130, 240]], "atoms_Å": "Hf 0.000 0.000 0.000; C -1.849 1.274 1.123; C -0.781 2.187 0.982; C 0.279 1.749 1.799; C -0.136 0.568 2.457; C -1.451 0.279 2.045; H -2.799 1.324 0.614; H -0.770 3.053 0.338; H 1.247 2.218 1.893; H 0.460 -0.018 3.141; H -2.043 -0.568 2.355; C -1.867 -3.661 -1.179; C -1.588 -2.836 0.063; C -0.758 -3.604 1.077; O -0.938 -1.657 -0.296; H -2.450 -3.082 -1.895; H -0.927 -3.947 -1.655; H -2.422 -4.568 -0.930; H -2.551 -2.574 0.528; H -0.582 -2.997 1.968; H 0.211 -3.863 0.646; H -1.261 -4.524 1.383; C 1.480 2.626 -2.379; C 0.123 1.974 -2.579; C -0.071 1.499 -4.006; O -0.025 0.898 -1.705; H 2.274 1.904 -2.584; H 1.608 3.483 -3.044; H 1.592 2.971 -1.349; H -0.657 2.717 -2.352; H -1.045 1.022 -4.118; H 0.700 0.769 -4.265; H -0.009 2.334 -4.708; C 4.173 -0.106 0.078; C 3.047 -0.603 0.966; C 3.264 -2.037 1.413; O 1.836 -0.499 0.287; H 4.243 -0.727 -0.817; H 3.986 0.923 -0.234; H 5.130 -0.142 0.602; H 3.004 0.037 1.862; H 2.440 -2.368 2.046; H 4.195 -2.136 1.975; H 3.311 -2.695 0.543"}}, {"species": "HfCp(OiPr)2", "name": "(cyclopentadienyl)diisopropoxohafnium", "formula": "C11H19HfO2", "spin": "doublet", "⟨S²⟩_in_ωB97M-V": 0.752, "starts_relaxed": {"by the learned potential": 40, "by DFT, until clearly higher": 2}, "in_PBE0-D3(BJ)": {"bonds_to_the_centre": [{"ligand": "Cp", "count": 1, "binds": "by 5 of its 5 possible donor atoms", "distances_Å": {"Hf–C": [2.478, 2.48, 2.482, 2.53, 2.531]}, "sum_of_those_bonds'_orders": 1.16, "ligand's_intrinsic_charge_e": -0.42}, {"ligand": "OiPr", "count": 2, "distances_Å": {"Hf–O": 1.909}, "bond_order": 1.06, "relaxed_force_constant_N_per_m": 402, "ligand's_intrinsic_charge_e": -0.33}], "angles_degrees": {"Cp–Hf–O": [122, 126], "O–Hf–O": [113]}, "centre's_charge_e": {"intrinsic": 1.08, "Bader": 1.99}, "centre's_intrinsic_spin_population": 0.99, "dipole_moment_D": 0.12, "highest_filled_level_eV": -4.08, "orbital_gap_eV": 3.11, "zero_point_energy_kJ_per_mol": 733.9, "entropy_at_298_K_J_per_mol_K": 583, "strongest_harmonic_infrared_bands_[cm⁻¹,km/mol]": [[1052, 221], [1210, 684], [1235, 191], [2999, 92], [3128, 112]], "atoms_Å": "Hf 0.000 0.000 0.000; C -1.457 1.927 -0.559; C -0.224 2.464 -0.123; C 0.751 2.150 -1.102; C 0.134 1.392 -2.109; C -1.231 1.231 -1.769; H -2.397 1.990 -0.032; H -0.065 3.063 0.760; H 1.797 2.413 -1.056; H 0.623 0.970 -2.974; H -1.974 0.717 -2.360; C -3.304 -0.312 2.237; C -2.151 -1.293 2.141; C -2.607 -2.664 1.678; O -1.176 -0.802 1.273; H -4.055 -0.660 2.949; H -3.782 -0.200 1.260; H -2.947 0.666 2.562; H -1.695 -1.395 3.135; H -1.757 -3.344 1.608; H -3.070 -2.591 0.691; H -3.335 -3.088 2.372; C 3.917 -0.970 0.467; C 2.898 -1.457 -0.546; C 3.260 -1.042 -1.960; O 1.633 -0.973 -0.212; H 4.906 -1.380 0.253; H 3.626 -1.271 1.474; H 3.980 0.120 0.439; H 2.859 -2.554 -0.503; H 2.504 -1.393 -2.665; H 3.318 0.047 -2.029; H 4.226 -1.457 -2.254"}}, {"species": "OiPr", "name": "isopropoxyl radical", "formula": "C3H7O", "smiles": "CC(C)[O]", "spin": "doublet", "⟨S²⟩_in_ωB97M-V": 0.754}], "run_times": ["search over shapes, conformers and spins, with the learned potential OrbMol-v2, 3 runs (11 to 44 atoms): 14 to 1,005 s each on 4 vCPUs (AMD EPYC).", "PBE0-D3(BJ) relaxations and vibrations, in the DFT code (44 atoms): 974 s on 32 vCPUs (Intel Xeon).", "single points in four functionals, with PBE0's charges and bond orders, in the DFT code (44 atoms): 374 s on 32 vCPUs (Intel Xeon).", "PBE0-D3(BJ) relaxations and vibrations, in the DFT code (33 atoms): 1,258 s on 16 vCPUs (AMD EPYC).", "single points in four functionals, with PBE0's charges and bond orders, in the DFT code (33 atoms): 486 s on 16 vCPUs (AMD EPYC).", "PBE0-D3(BJ) relaxations and vibrations, in the DFT code (11 atoms): 35 s on 4 vCPUs (AMD EPYC).", "single points in four functionals, with PBE0's charges and bond orders, in the DFT code (11 atoms): 49 s on 4 vCPUs (AMD EPYC).", "PBE0 single points without and with spin–orbit coupling, in the DFT code, 2 runs (33 to 44 atoms): 52 to 247 s each on 16 vCPUs (AMD EPYC).", "PBE0 single points without and with spin–orbit coupling, in the DFT code (11 atoms): 33 s on 4 vCPUs (AMD EPYC).", "PBE0-D3(BJ) single points of the two unrelaxed fragments, in the DFT code (33 atoms): 30 s on 16 vCPUs (AMD EPYC)."]}